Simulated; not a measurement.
{"formula": "LaAuN", "space_group": "P4/nmm", "property": "electric field gradients and quadrupole couplings", "method": {"name": "r²SCAN", "program": "dft", "known_error": "These runs use's own PAW data, which differ from the ground state's."}, "notes": ["The gradients are for atoms at rest. Vzz is the tensor's principal value of largest size. A coupling is the size of eQVzz/h, for the isotope's tabulated quadrupole moment Q (Stone, IAEA, INDC(NDS)-0833, 2021).", "Spin–orbit coupling is left out, which can move the gradients at and beside Au. In our tests it moved some heavy elements' by next to nothing, and Bi's in Bi₂Se₃ by over half."], "caution": "Some of these results are doubtful; see the notes after them.", "structure": {"origin_choice": 2, "cell": {"a": 3.675, "c": 8.161}, "sites": [["La", "2c", 0.25, 0.25, 0.1638], ["Au", "2c", 0.25, 0.25, 0.5781], ["N", "2c", 0.25, 0.25, 0.8674]], "relaxed_in": "r²SCAN", "starting_structure": "a calculated one from the Alexandria database"}, "values": {"sites": {"La": {"Vzz_1e21_V_per_m2": 8.28, "asymmetry": 0.0, "isotope": "139La", "quadrupole_coupling_size_MHz": 41.2, "highest_NQR_line_MHz": 8.83}, "Au": {"Vzz_1e21_V_per_m2": -26.3, "asymmetry": 0.0, "Vzz_axis": "along c (towards a neighbouring N)", "isotope": "197Au", "quadrupole_coupling_size_MHz": 348, "highest_NQR_line_MHz": 174}, "N": {"Vzz_1e21_V_per_m2": 5.19, "asymmetry": 0.0, "isotope": "14N", "quadrupole_coupling_size_MHz": 2.57, "highest_NQR_line_MHz": 1.92}}}, "ground_state": {"method": "r²SCAN", "program": "dft", "energy_above_hull_meV_per_atom": 36, "magnetic_order": "none"}, "notes_on_the_results": {"notes": ["By Löwdin's projections in the DFT code, Au's d orbitals hold 9.69 electrons, and dxy + dx²−y² − (dxz + dyz)/2 − dz² is +0.03, with z along the axis of Vzz. These counts move charge from anions to cations, so they compare only between sites with like neighbours, and to about 0.03 electron. A positive imbalance makes Vzz more positive, but uneven p orbitals, which aren't counted, often outweigh it.", "The gradient at Au is less sure than the known error says. Those of linear gold(I) were 11 to 38% too small, and those of square-planar gold(III) up to 1.9 mm/s off, most of all where the measured one is near zero.", "At La and N, a coarser mesh of k-points may change the gradient by up to a quarter, or by 0.04 × 10²¹ V/m² where it is small."]}, "run_times": {"this_property": ["r²SCAN single point with electric field gradients (6 atoms, 3,388 k-points): 33 s on 4 vCPUs (Intel Xeon).", "r²SCAN single point with electric field gradients on a coarser k-mesh as a check (6 atoms, 1,620 k-points): 24 s on 4 vCPUs (Intel Xeon).", "r²SCAN single point (6 atoms, 768 k-points): 12 s on 4 vCPUs (AMD EPYC).", "Together these used 4.6 vCPU-minutes."]}}